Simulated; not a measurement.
{"subject": "A step of wet etching: the Si–Ge bond of Si(SiH₃)₂(OH)–GeH₃, attacked in water by HF, with 3 further water molecules", "context": "The cluster is a free molecule that stands for one site of SiGe, with no lattice to hold it. The etchant is met in dilute HF. Clusters and etchants are crossed systematically, so this needn't be a workable etch, and one step's rate isn't a film's etch rate.", "cluster_smiles": "O[Si:1]([SiH3])([SiH3])[GeH3:2]", "etchant_smiles": "[FH:3]", "numbered_atoms": "1 is the centre, 2 leaves it, and 3 or an atom like it attacks. Protons on N, O, S and halogens are free to move, so the names are of the starting forms.", "total_charge": 0, "method": {"search": "A learned potential (OrbMol-v2), with a correction for the solvent that we fitted to DFT, searched at random for the complexes, intermediates and saddles, with protons passing directly or by way of the other molecules. It kept only paths on which the named etchant breaks the named bond, though a water may bind the centre too, and which leave the cluster's other bonds whole. So an attack by another of the molecules, on another bond or on a capping group may be faster. Most of that search ran on a quicker network that we taught to copy the potential, which then refined the lowest. All structures are closed shells, so no path by way of radicals, or of the solid's own electrons and holes, was searched.", "structures_and_vibrations": "B3LYP-D4 in PySCF, in a C-PCM continuum of water with SMD's radii (but at least 2 Å for metals), then converged the lowest candidates, followed each saddle downhill to both its ends by relaxations in short steps, and gave the vibrations, by differences of its forces. Its basis is def2-SVP on H to F, and def2-TZVP on heavier atoms without the main groups' f functions, with diffuse functions on N, chalcogens and halogens. Every structure, vibration and energy here is from DFT or beyond. ", "energies": "Final energies are single points by PySCF, in the def2-TZVPD basis with density fitting, in SMD's continuum of water at 25 °C, with SMD18's radii for Br and I and at least 2 Å for each metal. Elements past Kr have def2's scalar-relativistic core potentials, and there is no other relativity, no spin–orbit coupling and no counterpoise correction. The second continuum is C-PCM, with 1.2 times the van der Waals radii (1.32 Å for H, and at least 2.4 Å for metals) and no surface tensions. The values in a vacuum are on the same structures. There most ions with two or more negative charges don't bind their last electrons, which only the basis holds in. CCSD(T) is a composite estimate of its basis limit in a vacuum, with ωB97M-V's solvation energy added: Hartree–Fock in quadruple zeta, MP2's correlation extrapolated from triple and quadruple zeta (both by PySCF), and Psi4's DLPNO-CCSD(T) less its local MP2 in triple zeta, with its normal cut-offs, but for a tight one on pairs and looser ones on triples. The bases are jun-cc-pV(n+d)Z for H, B to F and Al to Cl, cc-pwCVnZ for the d block, and aug-cc-pwCVnZ less its highest diffuse shell for the heavier p block, with core potentials from Cu on. The d block's outer cores and the heavier p block's d shells are correlated, and other cores are frozen. On 14 small reactions of ours, the local approximation was 0.014 eV (0.6% of their mean size) from canonical CCSD(T) on average, and at most 0.04 eV (3%), and bound every complex a little too weakly.", "charges_and_bond_orders": "Charges, Wiberg's bond orders (both in intrinsic atomic orbitals) and frontier levels are ωB97M-V's in SMD. Atoms are numbered by their lines in that point's own structure, and angles are in degrees.", "free_energies": "A free energy adds to each method's energy the zero-point and thermal terms of a rigid rotor and harmonic oscillator, with Grimme's free-rotor entropy for soft modes, at 1 mol/L. Each state is the lowest arrangement that was found for it, with no symmetry number or entropy of conformers, so values are for one bond. Changes of conformer and of hydrogen bonds, the moves of protons away from an intermediate's centre or within the reactants' and products' complexes, and a metal's uptake of water are all taken to be fast.", "barriers_and_rates": "The barrier is the largest rise in free energy along the path, from the separate reactants, their complex, or any intermediate that is reached before that rise's top. B3LYP-D4, with estimated thermal terms, judges which minima off the path are so reached. But where such a minimum seemed deep enough to raise the barrier, and its way in lay within about 30 kJ/mol of that top, ωB97M-V at 25 °C settles it for all methods. Every method's barrier is along the path that is lowest by ωB97M-V, which needn't be its own lowest. Rates are Eyring's, with no tunnelling or recrossing. The continuum is that of pure water at 25 °C at every temperature, which is a rough stand-in for a hot or concentrated bath, and its own entropy is counted in the energy. Bringing molecules together costs a gas's entropy here, so a barrier from the separate reactants probably grows too fast with temperature, by roughly 15 kJ/mol in 100 K, and these rates give no reliable activation energy."}, "known_errors": "These calculations missed their check against measurements, in every method. On 31 measured rates of molecules in water, ωB97M-V's barriers are 13 kJ/mol (17%) off on average, which is over a hundredfold in rate. It orders 49 of 53 clearly different pairs of molecules' rates rightly, but its differences are about as far off as the measured ones are large. Against 19 etch rates of Si, Ge and their compounds, each taken as one site's barrier, it's 27 kJ/mol (30%) off, and orders only 16 of 21 clear pairs rightly, so it doesn't predict selectivities. Its 22 activation energies are 30 kJ/mol (51%) too low on average. No molecule tested an oxidation, fluoride's attack on Si, or any bond of Si or Ge but Si–O, and nothing tested HfO₂, ZrO₂, a low-k film or any III–V compound but AlN. For bonds of Ge, ωB97M-V rightly makes SiGe slower than Si in TMAH, but with a barrier 40 kJ/mol (46%) too high. That of Ge in H₂O₂ is 57 (83%) too high, which wrongly makes it slower than Si there, though it really etches far faster. In our own tests, three new searches in place of the one, with an earlier and less thorough way of following them up, moved 102 barriers by 4 kJ/mol (6%) on average, 13 of them by over 10, and by at most 26. Converging and vibrating the structures again in a triple-zeta basis on every atom moved 21 smaller cases' barriers by 1.2 kJ/mol (1.4%) on average, and by at most 4. The forces leave out the grid's response. Adding it, on a finer grid, moved 34 structures' free energies by 0.3 kJ/mol on average (0.4% of a typical barrier), and by at most 3.", "separate_reactants": {"about": "The zero of every level is the cluster alone at 1 mol/L, and the etchant together with its waters at 1 mol/L, each in the continuum.", "cluster": {"centre": "Si2", "centre's_charge": 0.56, "centre's_neighbours": [{"atoms": "Si2–Ge5", "group": "GeH₃, which leaves", "length_ang": 2.4, "bond_order": 0.94, "charge": 0.2}, {"atoms": "Si2–O1", "group": "OH", "length_ang": 1.681, "bond_order": 0.74, "charge": -0.9, "hydrogen_bonds_accepted": 0, "angle_from_the_leaving_atom": 111}, {"atoms": "Si2–Si3", "group": "SiH₃", "length_ang": 2.354, "bond_order": 0.95, "charge": 0.36, "angle_from_the_leaving_atom": 109}, {"atoms": "Si2–Si4", "group": "SiH₃", "length_ang": 2.345, "bond_order": 0.97, "charge": 0.39, "angle_from_the_leaving_atom": 110}], "highest_filled_eV": -9.168, "lowest_empty_eV": 0.744}, "etchant_with_its_waters": {"molecules": "HF + 3 H₂O", "highest_filled_eV": -11.694}}, "mechanism": "associative: the centre takes a new group, and the bond breaks afterwards", "lowest_path_found": [{"point": "the reactants' complex", "molecules": "GeSi₃H₁₀O + HF + 3 H₂O", "free_energy_at_25_C_kJ_per_mol": {"ωB97M-V": 21.0, "PBE0-D3(BJ)": 15.3, "r²SCAN-D4": 16.6, "LC-ωPBE-D3(BJ)": 19.3, "ωB97M-V in C-PCM": 24.0}, "energy_without_thermal_terms_by_ωB97M-V_kJ_per_mol": -33.6, "centre": "Si2", "centre's_charge": 0.54, "centre's_neighbours": [{"atoms": "Si2–Ge5", "group": "GeH₃, which leaves", "length_ang": 2.403, "bond_order": 0.94, "charge": 0.19}, {"atoms": "Si2–O1", "group": "OH", "length_ang": 1.677, "bond_order": 0.74, "charge": -0.89, "hydrogen_bonds_accepted": 1, "angle_from_the_leaving_atom": 111}, {"atoms": "Si2–Si3", "group": "SiH₃", "length_ang": 2.353, "bond_order": 0.96, "charge": 0.37, "angle_from_the_leaving_atom": 109}, {"atoms": "Si2–Si4", "group": "SiH₃", "length_ang": 2.347, "bond_order": 0.98, "charge": 0.39, "angle_from_the_leaving_atom": 109}]}, {"point": "saddle 1", "what": "Between the two ends of its descents, Si2–F6 forms, H20 moves from F6 to O8 and H24 moves from O8 to O7.", "unstable_mode_per_cm": "266i", "that_mode_mostly_changes": ["O7–H24", "O8–H24"], "free_energy_at_25_C_kJ_per_mol": {"ωB97M-V": 56.8, "PBE0-D3(BJ)": 57.6, "r²SCAN-D4": 49.7, "LC-ωPBE-D3(BJ)": 62.1, "ωB97M-V in C-PCM": 65.2}, "energy_without_thermal_terms_by_ωB97M-V_kJ_per_mol": 0.9, "centre": "Si2", "centre's_charge": 0.76, "centre's_neighbours": [{"atoms": "Si2–Ge5", "group": "GeH₃, which leaves", "length_ang": 2.518, "bond_order": 0.76, "charge": 0.01}, {"atoms": "Si2–O1", "group": "OH", "length_ang": 1.712, "bond_order": 0.67, "charge": -0.86, "hydrogen_bonds_accepted": 1, "angle_from_the_leaving_atom": 88}, {"atoms": "Si2–Si3", "group": "SiH₃", "length_ang": 2.347, "bond_order": 0.94, "charge": 0.35, "angle_from_the_leaving_atom": 93}, {"atoms": "Si2–Si4", "group": "SiH₃", "length_ang": 2.351, "bond_order": 0.93, "charge": 0.32, "angle_from_the_leaving_atom": 92}, {"atoms": "Si2–F6", "group": "F", "length_ang": 1.901, "bond_order": 0.31, "charge": -0.63, "hydrogen_bonds_accepted": 1, "angle_from_the_leaving_atom": 174}], "other_changing_bonds": [{"atoms": "O7–H24", "length_ang": 1.273, "bond_order": 0.36}, {"atoms": "O8–H24", "length_ang": 1.152, "bond_order": 0.47}]}, {"point": "intermediate 1", "what": "an adduct", "molecules": "GeSi₃H₁₀OF⁻ + H₃O⁺ + 2 H₂O", "free_energy_at_25_C_kJ_per_mol": {"ωB97M-V": 52.4, "PBE0-D3(BJ)": 53.6, "r²SCAN-D4": 47.9, "LC-ωPBE-D3(BJ)": 61.8, "ωB97M-V in C-PCM": 61.9}, "energy_without_thermal_terms_by_ωB97M-V_kJ_per_mol": -8.1, "centre": "Si2", "centre's_charge": 0.83, "centre's_neighbours": [{"atoms": "Si2–Ge5", "group": "GeH₃, which leaves", "length_ang": 2.603, "bond_order": 0.69, "charge": -0.06}, {"atoms": "Si2–O1", "group": "OH", "length_ang": 1.728, "bond_order": 0.64, "charge": -0.83, "hydrogen_bonds_accepted": 1, "angle_from_the_leaving_atom": 90}, {"atoms": "Si2–Si3", "group": "SiH₃", "length_ang": 2.347, "bond_order": 0.94, "charge": 0.32, "angle_from_the_leaving_atom": 88}, {"atoms": "Si2–Si4", "group": "SiH₃", "length_ang": 2.347, "bond_order": 0.94, "charge": 0.34, "angle_from_the_leaving_atom": 89}, {"atoms": "Si2–F6", "group": "F", "length_ang": 1.787, "bond_order": 0.38, "charge": -0.64, "hydrogen_bonds_accepted": 1, "angle_from_the_leaving_atom": 176}]}, {"point": "saddle 2", "what": "Between the two ends of its descents, Si2–Ge5 breaks.", "unstable_mode_per_cm": "42i", "that_mode_mostly_changes": ["Si2–Ge5"], "free_energy_at_25_C_kJ_per_mol": {"ωB97M-V": 73.2, "PBE0-D3(BJ)": 78.4, "r²SCAN-D4": 74.2, "LC-ωPBE-D3(BJ)": 93.3, "ωB97M-V in C-PCM": 84.8}, "energy_without_thermal_terms_by_ωB97M-V_kJ_per_mol": 17.2, "centre": "Si2", "centre's_charge": 1.09, "centre's_neighbours": [{"atoms": "Si2–Ge5", "group": "GeH₃, which leaves", "length_ang": 3.578, "bond_order": 0.09, "charge": -0.36}, {"atoms": "Si2–O1", "group": "OH", "length_ang": 1.679, "bond_order": 0.69, "charge": -0.86, "hydrogen_bonds_accepted": 1, "angle_from_the_leaving_atom": 68}, {"atoms": "Si2–Si3", "group": "SiH₃", "length_ang": 2.359, "bond_order": 0.93, "charge": 0.33, "angle_from_the_leaving_atom": 82}, {"atoms": "Si2–Si4", "group": "SiH₃", "length_ang": 2.356, "bond_order": 0.94, "charge": 0.34, "angle_from_the_leaving_atom": 77}, {"atoms": "Si2–F6", "group": "F", "length_ang": 1.643, "bond_order": 0.6, "charge": -0.59, "hydrogen_bonds_accepted": 0, "angle_from_the_leaving_atom": 168}]}, {"point": "intermediate 2", "what": "an intermediate with the bond broken and a new group on the centre", "molecules": "Si₃H₇OF + GeH₃⁻ + H₃O⁺ + 2 H₂O", "free_energy_at_25_C_kJ_per_mol": {"ωB97M-V": 61.4, "PBE0-D3(BJ)": 65.3, "r²SCAN-D4": 56.2, "LC-ωPBE-D3(BJ)": 83.0, "ωB97M-V in C-PCM": 69.4}, "energy_without_thermal_terms_by_ωB97M-V_kJ_per_mol": 16.2, "centre": "Si2", "centre's_charge": 1.08, "centre's_neighbours": [{"atoms": "Si2–Ge5", "group": "GeH₃, which leaves", "length_ang": 4.192, "bond_order": 0, "charge": -0.32}, {"atoms": "Si2–O1", "group": "OH", "length_ang": 1.652, "bond_order": 0.79, "charge": -0.87, "hydrogen_bonds_accepted": 1, "angle_from_the_leaving_atom": 44}, {"atoms": "Si2–Si3", "group": "SiH₃", "length_ang": 2.35, "bond_order": 0.95, "charge": 0.36, "angle_from_the_leaving_atom": 146}, {"atoms": "Si2–Si4", "group": "SiH₃", "length_ang": 2.359, "bond_order": 0.94, "charge": 0.34, "angle_from_the_leaving_atom": 72}, {"atoms": "Si2–F6", "group": "F", "length_ang": 1.655, "bond_order": 0.57, "charge": -0.58, "hydrogen_bonds_accepted": 1, "angle_from_the_leaving_atom": 102}], "imaginary_modes_counted_as_real_per_cm": ["30i", "6i"]}, {"point": "saddle 3", "what": "Between the two ends of its descents, H10 moves from O8 to O1 and H20 moves from O1 to Ge5.", "unstable_mode_per_cm": "1147i", "that_mode_mostly_changes": ["O1–H20", "Ge5–H20"], "free_energy_at_25_C_kJ_per_mol": {"ωB97M-V": 60.9, "PBE0-D3(BJ)": 59.8, "r²SCAN-D4": 46.9, "LC-ωPBE-D3(BJ)": 74.4, "ωB97M-V in C-PCM": 65.7}, "energy_without_thermal_terms_by_ωB97M-V_kJ_per_mol": 27.0, "note": "By ωB97M-V, with the thermal terms, it lies under a neighbouring minimum, and so is no barrier from that side.", "centre": "Si2", "centre's_charge": 1.11, "centre's_neighbours": [{"atoms": "Si2–Ge5", "group": "GeH₃, which leaves", "length_ang": 4.167, "bond_order": 0, "charge": -0.13}, {"atoms": "Si2–O1", "group": "OH", "length_ang": 1.628, "bond_order": 0.84, "charge": -0.92, "hydrogen_bonds_accepted": 1, "angle_from_the_leaving_atom": 39}, {"atoms": "Si2–Si3", "group": "SiH₃", "length_ang": 2.356, "bond_order": 0.94, "charge": 0.33, "angle_from_the_leaving_atom": 138}, {"atoms": "Si2–Si4", "group": "SiH₃", "length_ang": 2.361, "bond_order": 0.93, "charge": 0.31, "angle_from_the_leaving_atom": 73}, {"atoms": "Si2–F6", "group": "F", "length_ang": 1.648, "bond_order": 0.58, "charge": -0.6, "hydrogen_bonds_accepted": 0, "angle_from_the_leaving_atom": 111}], "other_changing_bonds": [{"atoms": "O1–H10", "length_ang": 1.453, "bond_order": 0.22}, {"atoms": "O1–H20", "length_ang": 1.216, "bond_order": 0.4}, {"atoms": "Ge5–H20", "length_ang": 1.875, "bond_order": 0.51}, {"atoms": "O8–H10", "length_ang": 1.049, "bond_order": 0.61}], "other_imaginary_modes_counted_as_real_per_cm": ["10i"]}, {"point": "the products' complex", "molecules": "Si₃H₇OF + GeH₄ + 3 H₂O", "free_energy_at_25_C_kJ_per_mol": {"ωB97M-V": -68.3, "PBE0-D3(BJ)": -48.3, "r²SCAN-D4": -59.6, "LC-ωPBE-D3(BJ)": -58.7, "ωB97M-V in C-PCM": -66.5}, "energy_without_thermal_terms_by_ωB97M-V_kJ_per_mol": -114.0, "centre": "Si2", "centre's_charge": 1.11, "centre's_neighbours": [{"atoms": "Si2–Ge5", "group": "GeH₄, which leaves", "length_ang": 4.42, "bond_order": 0, "charge": 0.38}, {"atoms": "Si2–O1", "group": "OH", "length_ang": 1.638, "bond_order": 0.8, "charge": -0.89, "hydrogen_bonds_accepted": 1}, {"atoms": "Si2–Si3", "group": "SiH₃", "length_ang": 2.36, "bond_order": 0.93, "charge": 0.32}, {"atoms": "Si2–Si4", "group": "SiH₃", "length_ang": 2.354, "bond_order": 0.94, "charge": 0.34}, {"atoms": "Si2–F6", "group": "F", "length_ang": 1.645, "bond_order": 0.59, "charge": -0.6, "hydrogen_bonds_accepted": 0}]}], "barrier": {"at_25_C_kJ_per_mol": {"ωB97M-V": 73.2, "PBE0-D3(BJ)": 78.4, "r²SCAN-D4": 74.2, "LC-ωPBE-D3(BJ)": 93.3, "ωB97M-V in C-PCM": 84.8}, "range_over_the_methods_kJ_per_mol": 20.1, "that_range_as_percent_of_ωB97M-V's_barrier": 27, "by_ωB97M-V_it_runs": "from the separate reactants to saddle 2", "its_parts_by_ωB97M-V_kJ_per_mol": {"energy_in_a_vacuum": 68.0, "the_continuum": -50.8, "zero_point_energy": 5.0, "thermal_enthalpy": 0.0, "minus_T_times_entropy": 50.9}, "the_same_rise_by_the_structures'_B3LYP-D4_kJ_per_mol": 87.8}, "rates": [{"celsius": 25, "barrier_by_ωB97M-V_kJ_per_mol": 73.2, "log10_of_the_rate_per_second_with_1_mol_per_L_of_etchant": {"ωB97M-V": 0.0, "PBE0-D3(BJ)": -0.9, "r²SCAN-D4": -0.2, "LC-ωPBE-D3(BJ)": -3.5, "ωB97M-V in C-PCM": -2.1}, "log10_of_the_dilute_rate_constant_from_the_separate_reactants_by_ωB97M-V_L_per_mol_s": 0.0}, {"celsius": 80, "barrier_by_ωB97M-V_kJ_per_mol": 83.1, "log10_of_the_rate_per_second_with_1_mol_per_L_of_etchant": {"ωB97M-V": 0.6, "PBE0-D3(BJ)": -0.2, "r²SCAN-D4": 0.4, "LC-ωPBE-D3(BJ)": -2.4, "ωB97M-V in C-PCM": -1.1}}], "net_reaction": {"about": "That bond's reaction with the neutral reagent, between separate molecules in the continuum with no explicit water, each at 1 mol/L but for water, which is pure. Against eight measured equilibria, ωB97M-V's net reactions are 28 kJ/mol (109%) too favourable for the four in which HF replaces a borate's OH, and 6 (47%) off on average for the rest. Against the NBS tables (Wagman et al., J. Phys. Chem. Ref. Data 11, Suppl. 2, 1982), ωB97M-V in SMD hydrates a lone HF 14 kJ/mol (43%) too weakly, and a water 4 kJ/mol (16%) too strongly, which by itself makes the side with HF too high.", "smiles": "F + O[Si]([SiH3])([SiH3])[GeH3] >> O[Si](F)([SiH3])[SiH3] + [GeH4]", "free_energy_at_25_C_kJ_per_mol": {"ωB97M-V": -116.8, "PBE0-D3(BJ)": -96.6, "r²SCAN-D4": -113.0, "LC-ωPBE-D3(BJ)": -105.7, "CCSD(T)": -110.6, "ωB97M-V in C-PCM": -118.3}, "energy_without_thermal_terms_by_ωB97M-V_kJ_per_mol": -108.2}, "other_saddles_or_held_points": {"about": "These are the structures' own B3LYP-D4 energies, with no thermal terms, above the reactants' complex. None is on the paths above.", "list": [{"between": ["the products' complex", "intermediate 1"], "is_a_saddle": true, "energy_kJ_per_mol": 83.6, "changing_bonds_ang": ["Si–Ge 3.45", "Ge–H 2.60"]}, {"between": ["the reactants' complex", "intermediate 2"], "is_a_saddle": true, "energy_kJ_per_mol": 85.9, "changing_bonds_ang": ["Si–Ge 2.59", "Si–F 1.75", "F–H 1.60"]}]}, "starts_in_the_search": 8902, "series": ["Si(OH)–GeH₃, with SiH₃ or GeH₃ on the centre, in which what changes is the number of GeH₃ groups on the centre", "Si(SiH₃)₂(OH)–GeH₃ with each etchant"], "structures_ang": {"the separate cluster": ["O -1.982 -0.165 -0.846", "Si -0.429 -0.033 -0.214", "Si 0.600 -2.144 -0.056", "Si 0.759 1.325 -1.713", "Ge -0.472 0.991 1.957", "H -2.630 -0.680 -0.341", "H -0.190 -3.050 0.821", "H 0.728 -2.783 -1.394", "H 1.961 -1.992 0.527", "H 0.803 0.715 -3.069", "H 0.138 2.673 -1.819", "H 2.151 1.479 -1.215", "H 0.954 1.070 2.539", "H -1.346 0.171 2.931", "H -1.046 2.422 1.889"], "the reactants' complex": ["O 0.381 0.230 -1.232", "Si -1.156 -0.088 -0.642", "Si -2.193 -1.793 -1.889", "Si -2.360 1.920 -0.813", "Ge -1.058 -0.762 1.662", "F 3.274 -1.184 1.431", "O 2.393 0.915 2.196", "O 1.721 2.270 0.010", "O 2.064 -1.800 -0.934", "H 2.555 -1.618 -0.102", "H -1.442 -3.072 -1.768", "H -2.268 -1.433 -3.331", "H -3.575 -2.010 -1.383", "H -2.489 2.358 -2.229", "H -3.722 1.723 -0.250", "H -1.678 2.999 -0.048", "H -0.650 0.412 2.581", "H -0.030 -1.897 1.859", "H -2.435 -1.274 2.136", "H 2.885 -0.284 1.765", "H 1.577 0.763 2.700", "H 2.119 1.463 1.402", "H 1.227 1.585 -0.504", "H 1.076 2.974 0.176", "H 2.744 -1.875 -1.621", "H 1.041 -0.520 -1.172"], "saddle 1": ["O -1.216 -0.820 -0.516", "Si -0.818 0.606 0.341", "Si -2.459 1.818 1.501", "Si 1.398 1.372 0.524", "Ge -1.180 1.891 -1.794", "F -0.590 -0.524 1.852", "O 2.423 -2.161 -0.175", "O 1.080 -2.421 1.827", "O 0.808 -1.616 -2.167", "H -1.293 -1.603 0.053", "H -2.307 3.270 1.201", "H -2.462 1.665 2.984", "H -3.814 1.418 1.021", "H 2.160 1.121 -0.732", "H 2.202 0.811 1.647", "H 1.352 2.852 0.707", "H -2.663 1.969 -2.281", "H -0.430 1.303 -3.033", "H -0.732 3.387 -1.778", "H 0.399 -1.670 1.865", "H 2.905 -2.980 -0.375", "H 1.841 -1.961 -0.978", "H 0.582 -3.256 1.792", "H 1.705 -2.320 0.864", "H 1.093 -0.847 -2.685", "H 0.015 -1.304 -1.664"], "intermediate 1": ["O -0.312 -0.853 1.265", "Si 0.188 -1.046 -0.377", "Si 0.501 0.853 -1.719", "Si 0.668 -3.165 -1.266", "Ge 2.676 -0.841 0.362", "F -1.552 -1.157 -0.768", "O -3.336 0.783 -0.302", "O -1.926 1.073 1.809", "O -0.527 3.237 1.661", "H -1.280 0.293 1.649", "H 0.734 2.052 -0.862", "H -0.619 1.201 -2.643", "H 1.727 0.676 -2.549", "H -0.488 -3.903 -1.855", "H 1.267 -4.052 -0.227", "H 1.688 -3.006 -2.340", "H 3.271 0.607 0.427", "H 3.740 -1.595 -0.501", "H 2.970 -1.379 1.807", "H 0.407 -0.862 1.915", "H -2.755 0.061 -0.638", "H -3.249 1.505 -0.944", "H -2.552 1.063 0.992", "H -1.371 1.931 1.765", "H 0.049 3.360 2.434", "H 0.080 3.165 0.905"], "saddle 2": ["O 0.257 1.431 0.767", "Si -0.307 1.389 -0.814", "Si -0.090 -0.722 -1.843", "Si -2.390 2.463 -1.051", "Ge -2.404 -0.474 1.407", "F 0.828 2.323 -1.548", "O 0.891 -2.347 1.620", "O 2.212 -0.164 1.456", "O 3.900 -0.313 -0.477", "H -0.459 1.032 1.329", "H -1.139 -1.666 -1.387", "H 1.248 -1.299 -1.545", "H -0.212 -0.548 -3.316", "H -2.772 3.163 0.202", "H -2.309 3.472 -2.146", "H -3.433 1.472 -1.412", "H -3.512 -1.044 0.416", "H -1.776 -1.920 1.729", "H -3.340 -0.450 2.700", "H -0.068 -2.136 1.636", "H 1.010 -2.909 0.837", "H 4.328 0.541 -0.656", "H 1.515 0.523 1.201", "H 2.884 -0.218 0.683", "H 1.706 -1.063 1.509", "H 3.433 -0.537 -1.299"], "intermediate 2": ["O -0.601 0.586 -0.292", "Si -0.641 -0.563 -1.477", "Si -2.867 -0.797 -2.193", "Si 1.006 -0.181 -3.123", "Ge 2.232 2.035 0.125", "F -0.247 -2.002 -0.760", "O -0.966 -2.527 1.987", "O -1.098 0.029 2.216", "O 0.955 0.935 3.448", "H -0.977 0.300 1.249", "H -3.290 0.450 -2.882", "H -2.983 -1.938 -3.136", "H -3.750 -1.035 -1.021", "H 0.705 -1.040 -4.300", "H 2.356 -0.525 -2.611", "H 0.972 1.242 -3.544", "H 2.692 2.044 1.663", "H 3.620 1.489 -0.430", "H 2.539 3.577 -0.124", "H 0.300 1.092 -0.184", "H -0.276 -2.951 2.522", "H -0.662 -2.612 1.064", "H -1.037 -0.996 2.213", "H -0.284 0.400 2.730", "H 1.557 1.342 2.789", "H 0.742 1.648 4.071"], "saddle 3": ["O -0.645 0.508 -0.357", "Si -0.910 -0.322 -1.732", "Si -1.380 -2.579 -1.248", "Si 0.847 0.012 -3.274", "Ge 1.488 2.739 -0.234", "F -2.263 0.281 -2.456", "O -0.484 -2.489 2.529", "O -1.063 -0.003 2.055", "O 0.675 1.521 3.232", "H -0.925 0.181 1.031", "H -0.170 -3.214 -0.660", "H -2.496 -2.686 -0.270", "H -1.752 -3.320 -2.482", "H 0.945 1.435 -3.696", "H 0.617 -0.822 -4.485", "H 2.137 -0.399 -2.661", "H 1.974 3.065 1.242", "H 2.895 2.522 -0.910", "H 1.176 4.206 -0.717", "H 0.178 1.403 -0.346", "H -1.240 -3.065 2.331", "H 0.229 -2.810 1.951", "H -0.826 -0.975 2.234", "H -0.396 0.589 2.549", "H 1.111 2.056 2.540", "H 0.278 2.169 3.836"], "the products' complex": ["O -0.744 0.080 1.078", "Si 0.621 0.046 1.983", "Si 2.254 1.575 1.230", "Si 1.283 -2.204 2.183", "Ge 1.065 -0.163 -2.410", "F 0.222 0.545 3.499", "O -1.901 -1.682 -0.703", "O -1.724 2.162 -0.169", "O -2.809 0.538 -2.074", "H -1.094 0.929 0.660", "H 2.949 1.027 0.038", "H 1.626 2.874 0.873", "H 3.256 1.800 2.305", "H 2.428 -2.309 3.125", "H 1.699 -2.732 0.859", "H 0.153 -3.020 2.701", "H 0.536 1.155 -1.823", "H 1.280 -1.180 -1.279", "H 2.406 0.097 -3.121", "H -2.196 1.666 -0.888", "H -1.202 -2.133 -1.200", "H -1.425 -1.152 -0.023", "H 0.052 -0.723 -3.423", "H -2.419 2.612 0.334", "H -3.777 0.511 -2.101", "H -2.538 -0.316 -1.654"]}, "run_times": ["search by a learned potential (OrbMol-v2) plus a model of solvation (26 atoms): 669 s on 32 vCPUs (Intel Xeon).", "convergence of saddles, with the descents to their ends, by B3LYP-D4 in C-PCM water, in PySCF, 5 runs (26 atoms): 512 to 1,036 s each on 8 vCPUs (AMD EPYC, Intel Xeon).", "relaxation of the lowest candidates by B3LYP-D4 in C-PCM water, in PySCF, 4 runs (26 atoms): 402 to 504 s each on 8 vCPUs (AMD EPYC, Intel Xeon).", "vibrations by B3LYP-D4 in C-PCM water, in PySCF, 8 runs (15 to 26 atoms): 145 to 1,311 s each on 16 vCPUs (AMD EPYC, Intel Xeon).", "def2-TZVPD single points in PySCF, in four functionals in SMD water, and in ωB97M-V also in C-PCM and a vacuum, 14 runs (2 to 26 atoms): 11 to 1,654 s each on 4 vCPUs (AMD EPYC, Intel Xeon).", "search by a learned potential (OrbMol-v2) plus a model of solvation, 3 runs (11 to 15 atoms): 24 to 238 s each on 16 vCPUs (AMD EPYC, Intel Xeon).", "relaxation of the lowest candidates by B3LYP-D4 in C-PCM water, in PySCF, 5 runs (2 to 15 atoms): 12 to 141 s each on 4 vCPUs (AMD EPYC).", "vibrations by B3LYP-D4 in C-PCM water, in PySCF, 4 runs (2 to 12 atoms): 7 to 212 s each on 4 vCPUs (AMD EPYC).", "search by a learned potential (OrbMol-v2) plus a model of solvation, 2 runs (2 to 5 atoms): 11 to 15 s each on 4 vCPUs (AMD EPYC)."]}